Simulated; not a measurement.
{"formula": "KFe(SO4)2", "space_group": "C2/m", "property": "magnetic ground state among collinear orders", "method": {"name": "r²SCAN+U (U = 2.5 eV on Fe)", "program": "dft", "known_error": "On oxides and halides with a U in our tests, it told rightly whether a magnet has a net moment or is an antiferromagnet in 158 of 184, missed measured ordered moments by 0.3 μB on average, and gave an order to 10 of 11 that really have none. Its competing phases and elements may have used one too. Put on one zero, their energies agreed within 0.13 meV per atom in nine of ten, but about one magnetic run in fifty ended in another state."}, "notes": ["The moments are spins alone, and a site's is that within a sphere whose radius is about 0.4 of its atom's shortest bond.", "A label such as O1 counts that element's sites, in the structure's order.", "In our tests on oxides, the gap in r²SCAN with a U missed measured ones by 0.5 eV on average, and was about as often too wide as too narrow."], "caution": "Some of these results are doubtful; see the notes after them.", "values": {"magnetic_order": "antiferromagnetic", "kind_of_order_is_decided_in_this_method": true, "net_moment_μB_per_formula_unit": 0.0, "site_moments_μB": {"Fe": [4.04, -4.04], "O1": [0.07, -0.07], "O3": [0.06, -0.06]}, "list_of_orders": [{"order": "the ground state's order (spins opposed in half of the Fe–Fe pairs at 4.83 Å and none at 7.87 Å)", "energy_meV_per_magnetic_atom": -10.4}, {"order": "spins opposed in half of the Fe–Fe pairs at 4.83 Å and all at 7.87 Å", "energy_meV_per_magnetic_atom": -10.4}, {"order": "spins opposed in all of the Fe–Fe pairs at 4.83 Å and all at 7.87 Å", "energy_meV_per_magnetic_atom": -5.4}, {"order": "spins opposed in all of the Fe–Fe pairs at 4.83 Å and none at 7.87 Å", "energy_meV_per_magnetic_atom": -5.4}, {"order": "parallel spins", "energy_meV_per_magnetic_atom": 0}]}, "structure": {"cell": {"a": 8.153, "b": 5.19, "c": 7.867, "beta": 95.31}, "sites": [["K", "2a", 0, 0, 0], ["Fe", "2c", 0, 0, 0.5], ["S", "4i", 0.372, 0, 0.7025], ["O", "4i", 0.2398, 0, 0.5605], ["O", "4i", 0.3128, 0, 0.8702], ["O", "8j", 0.0232, 0.2676, 0.317]], "relaxed_in": "r²SCAN+U (U = 2.5 eV on Fe)", "starting_structure": "a measured one from the Crystallography Open Database"}, "measured": ["The measured magnetic order is antiferromagnetic, in a sine-wave pattern, at 1.3 K, by neutron diffraction, on a powder (Serrano-González et al., Journal of Applied Physics, 1998).", "A real order can be non-collinear, or repeat over a longer distance than any of the few arrangements that are calculated."], "ground_state": {"method": "r²SCAN+U", "program": "dft", "energy_above_hull_meV_per_atom": 0}, "notes_on_the_results": {"notes": ["By their coarse meshes of k-points, the list's energies can be several meV off.", "Spins are opposed in half of the Fe–Fe pairs at 4.83 Å and in all at 5.19 Å. The spins form alternating (110) layers, 4.4 Å apart.", "This is the lowest state found from seven collinear starts. The list's distances and energies, per Fe, are from rougher runs with fewer k-points, on the structure relaxed from parallel spins. With the full k-points, and relaxed only where that promised a gain, this state lies 10.4 meV per Fe below parallel spins. Relaxing this order promised next to no gain, so its structure is the one to which the parallel start relaxed. The list leaves out further states, from 0.0 up."]}}